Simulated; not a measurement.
{"formula": "Dy3Os", "space_group": "Pnma", "property": "Bader charges", "method": {"name": "r²SCAN, with Bader's analysis of the density", "program": "our DFT code", "known_error": "In our tests on ten compounds of lanthanides with 4f in the core, our DFT code's charge on the lanthanide was 0.03 to 0.08 e higher than VASP's, and no other element's differed by more."}, "notes": ["Sites are numbered by element in the order of the structure's list, and are given only where an element's atoms differ by 0.05 e or more.", "A Bader charge is not an oxidation state: in a salt it's usually smaller, and in an alloy it also counts how the atoms share the space.", "Our own script averages the atoms' charges, and gives any maximum of the density on a bond between two like atoms of a non-metal or metalloid to those atoms.", "Electrons between the atoms, as in an electride, count as an atom's unless the density has a maximum there.", "The values leave out spin–orbit coupling.", "The remaining notes are on the crystal's structure and ground state.", "Dy is calculated as trivalent, with its 4f electrons held in the core, so their moment and levels are left out. Its PAW file is pslibrary's, regenerated with an added f projector that was set by agreement with VASP.", "The ground state's values with spin–orbit coupling are our DFT code's without it, plus the changes that VASP finds in r²SCAN, since our DFT code can't add it with our PAW files that hold 4f electrons in the core."], "values": {"mean_charges_e": {"Dy": 0.95, "Os": -2.84}, "charges_of_unlike_sites_e": {"Dy1": 0.89, "Dy2": 0.97}, "mean_basin_volumes_Å3": {"Dy": 22.8, "Os": 36.4}}, "structure": {"cell": {"a": 7.348, "b": 9.024, "c": 6.325}, "sites": [["Dy", "4c", 0.0423, 0.25, 0.129], ["Dy", "8d", 0.1739, 0.0637, 0.6696], ["Os", "4c", 0.3845, 0.25, 0.9639]], "relaxed_in": "r²SCAN", "starting_structure": "a calculated one from the Materials Project"}, "ground_state": {"method": "r²SCAN", "program": "our DFT code", "energy_above_hull_meV_per_atom": 0, "magnetic_order_without_4f_moments": "none"}, "run_times": {"this_property": ["Our DFT code, r²SCAN single point with Bader charges (16 atoms, 240 k-points): 24 s on 16 vCPUs (AMD EPYC)."]}}